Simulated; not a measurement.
{"formula": "TaPd2Pt4", "space_group": "C2/m", "property": "relaxed structure and formation energy", "method": {"name": "r²SCAN", "program": "our DFT code", "known_error": "On alloys and other crystals with few anions or none in our tests, it missed measured formation enthalpies by 0.05 eV per atom and volumes by 1.5% on average. Its competing phases and elements may have used any of our builds. Put on one zero, their energies agreed within 0.13 meV per atom in nine of ten, but about one magnetic run in fifty ended in another state."}, "notes": ["A learned potential took the relaxation's first steps, and DFT finished it. No distortion of lower symmetry was looked for, except any that an order of spins or orbitals brings, so the crystal may be unstable against one.", "The values with spin–orbit coupling rest on a further run, with no atom moved. All the others leave it out. In our tests on six compounds, our DFT code and VASP differed by 0.01 eV per atom on average in the coupling's effect on the formation energy.", "The hull is built from a list of measured and predicted phases of these elements, in the same method. Most of those were relaxed by a learned potential and then loosely by DFT, which in a few left the potential's cell as it was.", "In our tests the cohesive energies of 22 transition metals missed by 0.4 eV per atom on average, and a compound carries its elements' errors in proportion.", "The states at the Fermi level are averaged over about 0.1 eV.", "A label such as Pt1 counts that element's sites, in the structure's order.", "The formation energy is relative to bcc Ta, fcc Pd (ferromagnetic in r²SCAN, unlike the real metal; the moments lower that metal by about 10 meV per Pd atom) and fcc Pt.", "Our list of phases has no other structure of this formula, so none was compared."], "values": {"formation_energy_eV_per_atom": -0.435, "energy_above_hull_meV_per_atom": 59, "cohesive_energy_eV_per_atom": 5.99, "band_gap_eV": 0.0, "states_at_fermi_level_per_eV_per_atom": 0.71, "unenhanced_sommerfeld_coefficient_mJ_per_K2_per_mol_of_atoms": 1.68, "density_g_per_cm3": 18.17, "volume_Å3_per_atom": 15.33, "magnetic_order": "none", "formation_energy_with_spin_orbit_eV_per_atom": -0.425, "band_gap_with_spin_orbit_eV": 0.0, "states_at_fermi_level_with_spin_orbit_per_eV_per_atom": 0.71, "dimensions_of_bonding": 3, "is_polar": false, "nearest_neighbours_Å": {"Pd–Pd": 2.73, "Pd–Pt": 2.75, "Ta–Pt": 2.75}, "neighbours": {"Ta": "6 Pt (2 at 2.75 and 4 at 2.76 Å) and 6 Pd at 2.78 Å [cuboctahedron]", "Pd": "2 Pd at 2.73 Å, 7 Pt at 2.75 to 2.86 Å and 3 Ta at 2.78 Å [cuboctahedron]", "Pt1": "1 Ta at 2.75 Å, 8 Pt at 2.77 to 2.90 Å and 3 Pd (2 at 2.77 and 1 at 2.86 Å) [cuboctahedron]", "Pt2": "4 Pd (1 at 2.75, 1 at 2.78 and 2 at 2.81 Å), 2 Ta at 2.76 Å and 6 Pt at 2.77 to 2.85 Å [cuboctahedron]"}, "shortest_distances_of_other_pairs_Å": {"Ta–Ta": 3.92}, "lowest_mixture_of_other_formulas": [{"formula": "TaPdPt6", "space_group": "P4/mmm", "share_of_atoms": 0.457, "formation_energy_eV_per_atom": -0.469, "structure_is_by_analogy": true}, {"formula": "Ta2Pd5Pt5", "space_group": "C2/m", "share_of_atoms": 0.457, "formation_energy_eV_per_atom": -0.537, "structure_is_from": "Alexandria"}, {"formula": "TaPd4Pt4", "space_group": "I4/mmm", "share_of_atoms": 0.086, "formation_energy_eV_per_atom": -0.403, "structure_is_by_analogy": true}], "energy_above_that_mixture_meV_per_atom": 59}, "structure": {"cell": {"a": 8.866, "b": 3.919, "c": 6.241, "beta": 98.31}, "sites": [["Ta", "2a", 0, 0, 0], ["Pd", "4i", 0.2854, 0, 0.8637], ["Pt", "4i", 0.1459, 0, 0.4204], ["Pt", "4i", 0.4332, 0, 0.2823]], "relaxed_in": "r²SCAN", "before_relaxation": {"source": "a calculated one from the Alexandria database", "space_group": "C2/m", "cell": {"a": 8.926, "b": 3.956, "c": 6.288, "beta": 98.13}, "sites": [["Ta", "2a", 0, 0, 0], ["Pd", "4i", 0.2858, 0, 0.8633], ["Pt", "4i", 0.1452, 0, 0.4207], ["Pt", "4i", 0.4325, 0, 0.2821]]}}, "notes_on_the_results": {"notes": ["No lower state came from starting with parallel or opposed spins."]}, "run_times": {"relaxation_and_ground_state": ["The learned potential PET-MAD, first guess at the structure, which DFT may not use (7 atoms): 18 s on 4 vCPUs (AMD EPYC).", "Our DFT code, r²SCAN single point, 7 runs (7 atoms): from 11 s (384 k-points, light settings) to 28 s (320 k-points, spin-polarised, light settings) on 4 vCPUs (AMD EPYC), summing to 2.0 min.", "Our DFT code, r²SCAN single point, 5 runs: from 9 s (7 atoms, 864 k-points) to 22 s (14 atoms, 192 k-points, spin-polarised, light settings) on 16 vCPUs (AMD EPYC), summing to 74 s.", "Our DFT code, r²SCAN relaxation (7 atoms, 360 k-points, 6 steps): 11 s on 16 vCPUs (AMD EPYC).", "Our DFT code, r²SCAN single point with band energies (7 atoms, 480 k-points, bands at 543 k-points): 11 s on 16 vCPUs (AMD EPYC).", "Our DFT code, r²SCAN single point with density of states (7 atoms, 240 k-points, 1,920-point k-mesh for the density of states): 8 s on 16 vCPUs (AMD EPYC).", "Our DFT code, r²SCAN+SOC single point with density of states (7 atoms, 240 k-points, 1,920-point k-mesh for the density of states): 38 s on 16 vCPUs (AMD EPYC).", "Together these used 47 vCPU-minutes."]}}